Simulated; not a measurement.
{"formula": "Ti6ZnTe2", "space_group": "P-62m", "property": "Bader charges", "method": {"name": "r²SCAN, with Bader's analysis of the density", "program": "our DFT code", "known_error": "In our tests on over 100 crystals, our DFT code's and VASP's mean charges of an element differed by 0.01 e in the median, and by about 0.3 e at most, in perchlorates, where our DFT code's match a calculation with all the electrons."}, "notes": ["A Bader charge is not an oxidation state: in a salt it's usually smaller, and in an alloy it also counts how the atoms share the space.", "Our own script averages the atoms' charges, and gives any maximum of the density on a bond between two like atoms of a non-metal or metalloid to those atoms.", "Electrons between the atoms, as in an electride, count as an atom's unless the density has a maximum there.", "The values leave out spin–orbit coupling."], "structure": {"cell": {"a": 7.074, "c": 3.722}, "sites": [["Ti", "3f", 0.3992, 0, 0], ["Ti", "3g", 0.7621, 0, 0.5], ["Zn", "1a", 0, 0, 0], ["Te", "2d", "1/3", "2/3", 0.5]], "relaxed_in": "r²SCAN", "starting_structure": "a calculated one from the Open Quantum Materials Database"}, "values": {"mean_charges_e": {"Ti": 0.92, "Zn": -1.94, "Te": -1.79}, "mean_basin_volumes_Å3": {"Ti": 13.4, "Zn": 21.3, "Te": 29.9}}, "ground_state": {"method": "r²SCAN", "program": "our DFT code", "energy_above_hull_meV_per_atom": 33, "magnetic_order": "none"}, "run_times": {"this_property": ["Our DFT code, r²SCAN single point with Bader charges (9 atoms, 637 k-points): 43 s on 4 vCPUs (AMD EPYC)."]}}